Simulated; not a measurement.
{"formula": "TiRhZnAl", "space_group": "F-43m", "property": "Bader charges", "method": {"name": "r²SCAN, with Bader's analysis of the density", "program": "our DFT code", "known_error": "In our tests on over 100 crystals, our DFT code's and VASP's mean charges of an element differed by 0.01 e in the median, and by about 0.3 e at most, in perchlorates, where our DFT code's match a calculation with all the electrons."}, "notes": ["A Bader charge is not an oxidation state: in a salt it's usually smaller, and in an alloy it also counts how the atoms share the space.", "Our own script averages the atoms' charges, and gives any maximum of the density on a bond between two like atoms of a non-metal or metalloid to those atoms.", "Electrons between the atoms, as in an electride, count as an atom's unless the density has a maximum there."], "caution": "The crystal's structure or ground state is in some doubt; see the notes after the results.", "structure": {"cell": {"a": 6.109}, "sites": [["Ti", "4a", 0, 0, 0], ["Rh", "4c", 0.25, 0.25, 0.25], ["Zn", "4d", 0.75, 0.75, 0.75], ["Al", "4b", 0.5, 0.5, 0.5]], "relaxed_in": "r²SCAN", "starting_structure": "a calculated one from the Alexandria database"}, "values": {"mean_charges_e": {"Ti": 1.37, "Rh": -2.38, "Zn": -0.5, "Al": 1.51}, "mean_basin_volumes_Å3": {"Ti": 9.9, "Rh": 24.1, "Zn": 15.1, "Al": 7.9}}, "ground_state": {"method": "r²SCAN", "program": "our DFT code", "energy_above_hull_meV_per_atom": 54, "magnetic_order": "none"}, "notes_on_the_results": {"notes": ["The remaining notes are on the crystal's structure and ground state.", "The ground state's bands, in r²SCAN, touch or overlap only slightly, and that functional can close a real gap."]}, "run_times": {"this_property": ["Our DFT code, r²SCAN single point with Bader charges (4 atoms, 16×16×16 k-mesh): 14 s on 4 vCPUs (AMD EPYC)."]}}